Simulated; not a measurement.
{"formula": "Mg2SiO4", "space_group": "Pnma", "property": "the elastic constants, and the bulk, shear and Young's moduli", "method": {"name": "small strains, starting from the crystal as relaxed in revTPSS", "program": "VASP 6.6.1", "run_in": "revTPSS", "as_run": ["VASP strained the relaxed crystal, in revTPSS."], "in_general": "The cell is strained slightly along each independent direction, its atoms are relaxed, and the elastic constants are read from the stresses, in the ground state's own method and magnetic order. The moduli are Hill's means for a dense polycrystal at 0 K. They say how a perfect crystal gives at first, and nothing of when it yields or breaks. Our DFT code, VASP or ABINIT gives the forces and stresses, and our own scripts fit the constants to them. Outside our DFT code they also relax the atoms, and they correct VASP's stress for its cutoff."}, "notes": ["VASP strained the relaxed crystal, in revTPSS."], "structure": {"cell": {"a": 10.225, "b": 5.999, "c": 4.775}, "sites": [["Mg", "4a", 0, 0, 0], ["Mg", "4c", 0.2234, 0.25, 0.4913], ["Si", "4c", 0.4065, 0.25, 0.9262], ["O", "4c", 0.0542, 0.25, 0.7225], ["O", "4c", 0.4084, 0.25, 0.267], ["O", "8d", 0.1632, 0.5323, 0.2759]], "relaxed_in": "revTPSS", "starting_structure": "a measured one from the Crystallography Open Database"}, "values": {"bulk_modulus_in_GPa": 125, "shear_modulus_in_GPa": 79, "Young's_modulus_in_GPa": 195}, "notes_on_the_results": {"notes": ["Elastic constants in GPa (atoms relaxed under strains of about 1%, x along a and y in the plane of a and b): C₁₁ = 193, C₁₂ = 70.0, C₁₃ = 66.9, C₂₂ = 225, C₂₃ = 68.9, C₃₃ = 316, C₄₄ = 78.7, C₅₅ = 78.9, C₆₆ = 66.6.", "A polycrystal, by Hill's mean: bulk modulus 125 GPa, shear modulus 78.7 GPa, Young's modulus 195 GPa, Poisson's ratio 0.24."]}, "run_times": {"this_calculation": ["The learned potential PET-OMat, finite-difference Hessian to precondition DFT's relaxation, 7 runs (28 atoms): 11 to 13 s each on 4 vCPUs (AMD EPYC), summing to 88 s.", "VASP, revTPSS relaxation in a fixed cell for the elastic constants, 7 runs (28 atoms, 90 k-points): from 5.2 min to 10 min (both of those: 3 steps) on 16 vCPUs, summing to 49 min.", "Together these used 13 vCPU-hours."]}}